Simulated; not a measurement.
{"material": "amorphous Ga₂₅As₁₃Sb₇Se₅₅", "family": "selector and phase-change alloys", "design": {"base": "Se", "second": "Sb", "second_percent": 7, "third": "Ga", "third_percent": 25, "fourth": "As", "fourth_percent": 13}, "nominal_atomic_percent": {"As": 13.0, "Ga": 25.0, "Sb": 7.0, "Se": 55.0}, "method": "One cell of this glass, which learned potentials quenched from the melt and DFT then relaxed. One cell's values scatter about the glass's. The melts were cooled under a load, which was chosen to bring six trial glasses near their measured densities. So fast a quench leaves more disorder than a real glass has, and the composition may really crystallise or unmix. VASP then calculated the cells in r²SCAN+rVV10 at one k-point, without spin. A cell counts as relaxed if no force is over 0.15 eV/Å. A learned potential proposes how the ions follow a strain or a field, and directions in which it slides are pinned. That can leave one cell's modulus a fifth too high. The moduli are Voigt's averages, an upper bound. Neighbours are counted within 0.4 Å of the sum of their covalent radii but not across four-membered rings, and their means are over the atoms. The mean bond length averages each kind of bond's median. The formation energy is from the elements' crystals and molecules, whose runs had their own cutoff and k-meshes, with no correction. The electrons' responses are plain r²SCAN's. The spectrum is of independent electrons on a finer mesh, with the empty bands raised by HSE06's shift. Tauc's line is fitted where α is 100,000 to 400,000 per cm. The index is at 1550 nm, from that spectrum alone. The index leaves out the defects' absorption, below the Tauc gap or under 0.25 eV in r²SCAN. A nearly gapless cell's index can be a fifth from the others'.", "check_against_measurements": {"summary": "Against measurements on chalcogenide films and glasses, this method's mean error, and its root-mean-square error in a change, were: density 3% low and 4% (32 cases, and 1 with no value); Young's modulus 14% low and 20% (32 cases); index 7% high and 11% (18 cases); dielectric constant κ 4% high and 24% (8 cases, and 2 with no value); Tauc gap 22% low and 29% (27 cases). Over amorphous materials of all sorts, they were 1% high and 2% for 50 bond lengths, and 1% high and 13% for 53 coordination numbers. Between like materials the Tauc gap did no better than predicting no change. There were too few cases to judge dielectric constant κ. No formation energy or thermal conductivity was compared.", "properties": {"density": {"bar": "met", "least_change_taken_as_resolved": "10%"}, "Young's modulus": {"bar": "missed, with an error in a change of 20%, against a bar of 13% and 44% for predicting no change", "least_change_taken_as_resolved": "22%"}, "refractive index": {"bar": "missed, with an error in a change of 11%, against a bar of 3.5% and 22% for predicting no change", "least_change_taken_as_resolved": "13%"}, "mean bond length": {"bar": "missed, with an error in a change of 2.7% among films, against a bar of 2% and 22% for predicting no change", "least_change_taken_as_resolved": "4%"}, "mean coordination number": {"bar": "missed, with an error in a change of 13% (15% among films), against a bar of 10% and 69% for predicting no change", "least_change_taken_as_resolved": "17%"}}, "failed": {"Tauc gap, between like materials": "an error in a change of 29%, against a bar of 9% and 24% for predicting no change"}}, "atoms_in_the_cell": {"As": 13, "Ga": 24, "Sb": 7, "Se": 54}, "density_g_per_cm3": 4.83, "youngs_modulus_gpa": 29.38, "mean_coordination": 3.0, "mean_bond_length_angstrom": 2.468, "formation_energy_ev_per_atom": -0.405, "bulk_modulus_gpa": 22.855, "shear_modulus_gpa": 11.425, "failures": [], "structure_from_the_learned_potential": {"cubic_cell_side_angstrom": 13.865, "positions_angstrom": {"As": [[4.45, 13.468, 1.124], [3.877, 8.08, 7.275], [11.196, 0.476, 6.115], [2.892, 11.613, 1.857], [11.571, 12.198, 7.335], [0.032, 12.251, 8.344], [12.874, 3.912, 0.989], [5.894, 11.98, 3.909], [4.209, 13.47, 12.542], [1.693, 13.18, 3.417], [13.693, 0.824, 0.508], [7.794, 2.52, 4.664], [2.067, 0.82, 1.463]], "Ga": [[7.773, 0.233, 1.477], [12.515, 7.224, 3.194], [4.833, 2.275, 9.797], [2.342, 9.703, 11.263], [5.443, 7.499, 12.406], [12.517, 5.804, 7.848], [2.157, 6.351, 11.999], [1.831, 1.973, 11.319], [6.866, 10.172, 6.578], [12.583, 3.708, 11.085], [9.531, 12.124, 4.445], [8.217, 8.421, 9.297], [1.765, 5.834, 5.834], [12.824, 3.665, 4.67], [5.505, 3.903, 6.761], [5.41, 10.289, 10.915], [10.948, 12.691, 0.545], [9.578, 10.595, 12.031], [10.917, 2.3, 7.762], [0.814, 2.727, 7.952], [3.463, 10.524, 7.518], [9.366, 4.965, 9.632], [6.519, 13.699, 11.742], [2.587, 2.368, 4.502]], "Sb": [[13.291, 8.37, 13.858], [7.083, 6.462, 2.997], [12.928, 10.317, 10.109], [9.133, 6.708, 13.1], [10.725, 0.467, 12.255], [6.318, 3.799, 0.709], [10.365, 8.56, 6.291]], "Se": [[11.698, 2.773, 2.768], [8.774, 6.569, 7.898], [10.332, 7.16, 4.116], [9.879, 13.712, 2.562], [7.813, 10.411, 4.197], [13.487, 9.261, 2.446], [6.565, 12.037, 1.345], [7.144, 8.108, 0.114], [1.014, 5.136, 8.05], [8.125, 1.155, 13.098], [2.343, 8.042, 5.43], [0.929, 4.114, 11.944], [2.536, 1.414, 9.039], [4.125, 9.557, 12.907], [11.841, 6.117, 1.117], [4.904, 5.444, 2.114], [10.915, 12.05, 10.632], [4.057, 2.043, 12.316], [5.168, 4.494, 9.009], [7.859, 5.161, 11.526], [12.755, 8.048, 7.111], [7.354, 4.848, 5.267], [6.321, 0.49, 9.494], [13.203, 12.534, 1.349], [9.046, 2.688, 9.108], [0.459, 10.771, 12.311], [8.439, 10.55, 8.293], [8.891, 13.651, 6.146], [2.175, 3.023, 2.235], [5.263, 11.918, 6.665], [11.232, 4.346, 6.379], [3.628, 4.39, 5.256], [3.52, 0.206, 4.714], [6.221, 1.695, 6.222], [8.566, 4.763, 1.642], [9.876, 8.447, 11.055], [6.32, 1.893, 2.642], [0.304, 5.508, 3.923], [10.167, 10.444, 0.423], [4.267, 10.322, 3.331], [7.266, 11.415, 11.914], [1.668, 7.741, 10.132], [5.933, 8.062, 6.014], [11.632, 11.033, 5.154], [11.695, 5.723, 10.15], [1.658, 7.176, 0.304], [0.404, 1.951, 5.682], [0.325, 0.275, 12.064], [1.223, 10.988, 6.716], [5.919, 8.121, 10.037], [12.786, 1.996, 9.333], [4.344, 5.429, 12.254], [3.519, 11.372, 9.842], [11.228, 3.311, 13.086]]}}, "structure_relaxed_by_dft": {"cubic_cell_side_angstrom": 13.872, "positions_angstrom": {"As": [[4.506, 13.467, 1.13], [3.833, 8.059, 7.255], [11.21, 0.498, 6.117], [2.904, 11.638, 1.866], [11.588, 12.222, 7.34], [0.075, 12.269, 8.333], [12.898, 3.877, 1.023], [5.913, 12.036, 3.959], [4.221, 13.452, 12.537], [1.701, 13.201, 3.441], [13.672, 0.83, 0.56], [7.798, 2.491, 4.641], [2.068, 0.826, 1.471]], "Ga": [[7.782, 0.197, 1.446], [12.513, 7.191, 3.16], [4.868, 2.23, 9.817], [2.314, 9.72, 11.249], [5.413, 7.522, 12.408], [12.53, 5.831, 7.838], [2.156, 6.385, 11.993], [1.833, 1.995, 11.327], [6.888, 10.12, 6.563], [12.623, 3.741, 11.069], [9.52, 12.124, 4.462], [8.197, 8.394, 9.311], [1.758, 5.86, 5.8], [12.847, 3.657, 4.664], [5.543, 3.879, 6.799], [5.38, 10.29, 10.865], [10.98, 12.71, 0.605], [9.575, 10.632, 11.987], [10.941, 2.319, 7.776], [0.838, 2.772, 7.928], [3.436, 10.514, 7.481], [9.386, 4.98, 9.668], [6.542, 13.658, 11.722], [2.612, 2.387, 4.522]], "Sb": [[13.281, 8.383, 13.847], [7.078, 6.491, 3.113], [12.885, 10.339, 10.061], [9.106, 6.773, 13.172], [10.858, 0.536, 12.306], [6.266, 3.86, 0.777], [10.35, 8.58, 6.249]], "Se": [[11.661, 2.776, 2.795], [8.778, 6.55, 7.921], [10.309, 7.197, 4.053], [9.868, 13.734, 2.597], [7.808, 10.417, 4.182], [13.484, 9.246, 2.441], [6.539, 12.016, 1.359], [7.08, 8.129, 0.146], [1.027, 5.177, 8.041], [8.189, 1.084, 13.065], [2.374, 8.048, 5.343], [0.934, 4.137, 11.98], [2.529, 1.434, 9.049], [4.1, 9.604, 12.892], [11.842, 6.076, 1.066], [4.892, 5.492, 2.205], [10.929, 12.089, 10.602], [4.08, 2.037, 12.312], [5.226, 4.458, 9.056], [7.902, 5.165, 11.583], [12.752, 8.068, 7.073], [7.4, 4.811, 5.324], [6.324, 0.415, 9.466], [13.249, 12.516, 1.343], [9.04, 2.716, 9.078], [0.397, 10.754, 12.284], [8.461, 10.512, 8.289], [8.906, 13.654, 6.181], [2.229, 3.039, 2.244], [5.295, 11.883, 6.655], [11.252, 4.359, 6.367], [3.642, 4.395, 5.32], [3.555, 0.225, 4.717], [6.237, 1.664, 6.214], [8.532, 4.805, 1.701], [9.847, 8.443, 11.089], [6.313, 1.843, 2.629], [0.314, 5.483, 3.866], [10.076, 10.526, 0.409], [4.267, 10.373, 3.373], [7.237, 11.36, 11.937], [1.695, 7.756, 10.093], [5.953, 7.983, 6.086], [11.63, 11.018, 5.145], [11.717, 5.765, 10.158], [1.646, 7.201, 0.289], [0.421, 1.934, 5.681], [0.304, 0.299, 12.095], [1.178, 10.943, 6.691], [5.874, 8.105, 10.016], [12.828, 2.015, 9.329], [4.326, 5.438, 12.297], [3.483, 11.385, 9.808], [11.254, 3.281, 13.088]]}}, "run_times": ["melt and quench on a learned NEP in LAMMPS, and an anneal on PET-MAD-S 1.6, 6 runs (98 to 102 atoms): 1,111 to 1,185 s each on 4 vCPUs (AMD EPYC).", "r²SCAN+rVV10 relaxation in VASP, 6 runs (98 to 102 atoms): 462 to 1,043 s each on 16 vCPUs (AMD EPYC, Intel Xeon).", "r²SCAN response to a field in VASP, with no result: 143 s on 16 vCPUs (AMD EPYC).", "r²SCAN+rVV10 elastic constants in VASP, 6 runs (98 to 102 atoms): 813 to 1,466 s each on 16 vCPUs (AMD EPYC, Intel Xeon).", "HSE06 levels in VASP, 4 runs (98 to 102 atoms): 184 to 199 s each on 16 vCPUs (AMD EPYC).", "r²SCAN optical spectrum in VASP, 4 runs (98 to 102 atoms): 494 to 749 s each on 16 vCPUs (AMD EPYC).", "r²SCAN response to a field in VASP, 3 runs (98 to 102 atoms): 1,745 to 3,174 s each on 16 vCPUs (AMD EPYC).", "r²SCAN+rVV10 force constants in VASP, 3 runs (98 to 102 atoms): 468 to 591 s each on 16 vCPUs (AMD EPYC, Intel Xeon)."]}